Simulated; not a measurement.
{"formula": "AgRhSnS4", "space_group": "Imma", "property": "refractive index and optical absorption", "method": {"name": "r²SCAN by independent particles, moved to HSE06's gap, without excitons, local fields, phonons or spin–orbit coupling", "program": "dft", "known_error": "In our tests on 54 crystals with direct gaps over 1.2 eV, it missed the refractive index measured below the gap by 3% on average, while Abbe numbers were about a quarter too high, and absorption near the edge was often only half the measured."}, "notes": ["The onsets share the error of HSE06's gap. In our tests on 13 compounds of Ru, Rh or Os without moments, to which it gave under 2.3 eV, HSE06's gap was always wider than the measured one, by 0.35 eV on average.", "The remaining notes are on the crystal's structure and ground state.", "r²SCAN puts Cu's and Ag's filled d levels too high, so such a compound's gap is typically 0.6 to 1.1 eV too narrow, and can close."], "caution": "Some of these results are doubtful; see the notes after them.", "structure": {"cell": {"a": 7.308, "b": 7.472, "c": 10.41}, "sites": [["Ag", "4e", 0, 0.25, 0.6405], ["Rh", "4c", 0.25, 0.25, 0.25], ["Sn", "4a", 0, 0, 0], ["S", "8h", 0, 0.041, 0.2434], ["S", "8i", 0.242, 0.25, 0.0204]], "relaxed_in": "r²SCAN", "starting_structure": "a guess, made by putting other elements into another crystal's structure, and relaxing or resizing it with learned potentials"}, "values": {"refractive_index_at_long_wavelengths": 3.05, "electronic_permittivity": 9.32, "refractive_index_at_589_nm": 3.77, "refractive_index_at_589_nm_by_polarisation": {"along a": 3.71, "along b": 3.9, "along c": 3.7}, "birefringence_at_long_wavelengths": 0.05, "birefringence_at_589_nm": 0.2, "abbe_number": null, "onset_of_direct_absorption_at_1_per_μm_eV": 2.03, "onset_above_band_gap_eV": 0.39, "onset_of_direct_absorption_at_10_per_μm_eV": 2.31, "direct_absorption_at_589_nm_per_μm": 3.2, "efficiency_of_an_ideal_solar_cell_0.5_μm_thick_by_direct_absorption_percent": 17.3}, "ground_state": {"method": "r²SCAN", "program": "dft", "energy_above_hull_meV_per_atom": 0, "magnetic_order": "none"}, "notes_on_the_results": {"notes": ["Every transition is moved up by 0.60 eV, which makes the least direct gap 1.92 eV, as in HSE06. The band gap in HSE06 is 1.65 eV, and without phonons nothing is absorbed between the two.", "The transition across r²SCAN's least direct gap, at Γ, is forbidden or nearly so: its Kane energy 2|p|²/m is under 0.01 eV. The first transition at that point whose mean Kane energy is 1 eV or more lies 0.42 eV higher.", "Some polarisation reaches 1 per μm at 2.02 eV, and at 2.13 eV all of them do, a spread of 0.11 eV. By axis, it is first reached at 2.13 eV along a, 2.02 eV along b and 2.03 eV along c.", "Up to 9 eV, the mean ε₂, smoothed, has a peak of 12 at 3.5 eV.", "Light of 589 nm lies above the direct gap, so the index there is the real part of a complex one, which we haven't tested and which can change fast with the wavelength. The mean index rises by 0.3843 from 656 to 486 nm, for an Abbe number of 7.2, which doesn't count, since the crystal absorbs at or near those wavelengths.", "Sunlight (AM1.5G) offers 24.2 mA/cm² above the band gap of 1.65 eV, of which a film 500 nm thick on a mirror, with no reflection at its front, absorbs 14.1 by direct transitions. With only the radiative loss of a perfect absorber with that gap, a film's efficiency would be 17.3%."]}, "run_times": {"this_property": ["HSE06 single point with band energies (14 atoms, 4×4×4 k-mesh, bands at 1 k-point): 38 s on 16 vCPUs (AMD EPYC).", "r²SCAN single point with independent-particle optics, 2 runs (14 atoms, 4×4×4 k-mesh): 21 s (1 k-point for the optics, 31 empty bands) and 4.6 min (65 empty bands) on 4 vCPUs (AMD EPYC).", "Together these used 30 vCPU-minutes."]}}